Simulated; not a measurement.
{"formula": "Pd7In3", "space_group": "C2/m", "property": "Bader charges", "method": {"name": "r²SCAN, with Bader's analysis of the density", "program": "our DFT code", "known_error": "In our tests on over 100 crystals, our DFT code's and VASP's mean charges of an element differed by 0.01 e in the median, and by about 0.3 e at most, in perchlorates, where our DFT code's match a calculation with all the electrons."}, "notes": ["Sites are numbered by element in the order of the structure's list, and are given only where an element's atoms differ by 0.05 e or more.", "A Bader charge is not an oxidation state: in a salt it's usually smaller, and in an alloy it also counts how the atoms share the space.", "Our own script averages the atoms' charges, and gives any maximum of the density on a bond between two like atoms of a non-metal or metalloid to those atoms.", "Electrons between the atoms, as in an electride, count as an atom's unless the density has a maximum there."], "caution": "The crystal's structure or ground state is in some doubt; see the notes after the results.", "structure": {"cell": {"a": 14.488, "b": 4.12, "c": 5.672, "beta": 105.9}, "sites": [["Pd", "2a", 0, 0, 0], ["Pd", "4i", 0.2016, 0, 0.6218], ["Pd", "4i", 0.3933, 0, 0.1735], ["Pd", "4i", 0.4038, 0, 0.679], ["In", "2c", 0, 0, 0.5], ["In", "4i", 0.1931, 0, 0.1314]], "relaxed_in": "r²SCAN", "starting_structure": "a calculated one from the Alexandria database"}, "values": {"mean_charges_e": {"Pd": -0.34, "In": 0.78}, "charges_of_unlike_sites_e": {"Pd1": -0.33, "Pd2": -0.37, "Pd3": -0.35, "Pd4": -0.29}, "mean_basin_volumes_Å3": {"Pd": 16.8, "In": 15.0}}, "ground_state": {"method": "r²SCAN", "program": "our DFT code", "energy_above_hull_meV_per_atom": 2, "magnetic_order": "none"}, "notes_on_the_results": {"notes": ["The remaining notes are on the crystal's structure and ground state.", "Learned potentials relaxed some other structures of this formula and put them higher, and DFT didn't calculate them, so one may still be lower."]}, "run_times": {"this_property": ["Our DFT code, r²SCAN single point with Bader charges (10 atoms, 576 k-points): 17 s on 16 vCPUs (AMD EPYC)."]}}